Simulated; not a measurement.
{"formula": "ZrSnSe4", "space_group": "Pmn2_1", "property": "Bader charges", "method": {"name": "r²SCAN+rVV10, with Bader's analysis of the density", "program": "our DFT code", "known_error": "In our tests on over 100 crystals, our DFT code's and VASP's mean charges of an element differed by 0.01 e in the median, and by about 0.3 e at most, in perchlorates, where our DFT code's match a calculation with all the electrons."}, "notes": ["Sites are numbered by element in the order of the structure's list, and are given only where an element's atoms differ by 0.05 e or more.", "A Bader charge is not an oxidation state: in a salt it's usually smaller, and in an alloy it also counts how the atoms share the space.", "Our own script averages the atoms' charges, and gives any maximum of the density on a bond between two like atoms of a non-metal or metalloid to those atoms.", "Electrons between the atoms, as in an electride, count as an atom's unless the density has a maximum there.", "The values leave out spin–orbit coupling."], "caution": "The crystal's structure or ground state is in some doubt; see the notes after the results.", "values": {"mean_charges_e": {"Zr": 2.06, "Sn": 1.36, "Se": -0.86}, "charges_of_unlike_sites_e": {"Se1": -0.94, "Se2": -0.77, "Se3": -0.77, "Se4": -0.93}, "mean_basin_volumes_Å3": {"Zr": 13.4, "Sn": 16.7, "Se": 32.0}}, "structure": {"cell": {"a": 3.797, "b": 6.685, "c": 12.459}, "sites": [["Zr", "2a", 0, 0.081, 0], ["Sn", "2a", 0, 0.4225, 0.5038], ["Se", "2a", 0, 0.0819, 0.3758], ["Se", "2a", 0, 0.4177, 0.8761], ["Se", "2a", 0, 0.7443, 0.1283], ["Se", "2a", 0, 0.7622, 0.6282]], "relaxed_in": "r²SCAN+rVV10", "starting_structure": "a calculated one from the Open Quantum Materials Database"}, "ground_state": {"method": "r²SCAN+rVV10", "program": "our DFT code", "energy_above_hull_meV_per_atom": 65, "magnetic_order": "none"}, "notes_on_the_results": {"notes": ["The remaining notes are on the crystal's structure and ground state.", "The crystal's relaxation moved far from the starting structure.", "The ground state's bands, in r²SCAN+rVV10, touch or overlap only slightly, and that functional can close a real gap."]}, "run_times": {"this_property": ["Our DFT code, r²SCAN+rVV10 single point with Bader charges (12 atoms, 288 k-points): 68 s on 16 vCPUs (Intel Xeon)."]}}